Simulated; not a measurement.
{"formula": "BaCoAs2", "space_group": "Fmm2", "property": "orbital make-up of the electronic states", "method": {"name": "r²SCAN, with Löwdin's projections of the states", "program": "our DFT code", "known_error": "In our tests on 61 crystals, our DFT code and VASP agreed within 0.05 eV on a centre and 1 point on a share nine times in ten, but another choice of orbitals often changes a share by 10 to 60% of itself, and typically moves a centre by 0.1 eV, or by 0.3 for an early metal's d and 0.7 for a metal's p."}, "notes": ["Our DFT code projects the states on free atoms' orbitals, made orthogonal by Löwdin's method, and our own script averages over energy, so counts and shares are approximate.", "A shell's centre is the mean energy of the middle 80% of its filled states, over all its element's atoms, and its marks are the means around their 10% and 90% points. Its count includes its share of the bonds, so a formally empty shell has one too.", "Energies are from the Fermi level, and states are counted down to −12 eV, or −17 for Ba 5p, As 4s and As 4p. A shell may have gaps between its marks, so its centre is a mean and needn't be a level. Weight in a distant band can pull a mark far out, and the centre too.", "Densities of states are of both spins, and are converged to about 5%, except beside narrow peaks and in dips. Those at the Fermi level are averaged over about 0.1 eV, so beside a steep edge they take in its tail.", "The rest of the states lies in shells that aren't named, such as most elements' outer s, or in no orbital, as between the atoms. Most metals' empty p shells aren't projected on, so their neighbours' counts and shares take in part of that weight.", "The empty d shell of Ba is projected on for the shares, and not for the counts.", "The d shell of Ba is wide enough to take in part of the neighbours' states, so its weight at the Fermi level can be too high.", "These states are calculated without spin–orbit coupling, which would split Ba 5p.", "The remaining notes are on the crystal's structure and ground state.", "r²SCAN puts the magnetic metals Cr, Fe and Co too low in energy beside many of their compounds, so one that has been made can seem unstable, most of all where that element is among its competing phases.", "r²SCAN can give a metal moments that are too large, or that the real one lacks, and can choose the wrong order."], "structure": {"cell": {"a": 5.838, "b": 22.782, "c": 5.608}, "sites": [["Ba", "8c", 0, 0.1162, 0], ["Co", "8b", 0.25, 0.25, 0.2484], ["As", "8c", 0, 0.1979, 0.4985], ["As", "8d", 0.2113, 0, 0.2802]], "relaxed_in": "r²SCAN", "starting_structure": "a calculated one from the Alexandria database"}, "values": {"filled_shells": {"Ba 5p": {"electrons_per_atom": 6.0, "centre_eV": -13.69, "lower_mark_eV": -14.1, "upper_mark_eV": -12.5}, "Co 3d": {"electrons_per_atom": 7.9, "centre_eV": -2.18, "lower_mark_eV": -4.1, "upper_mark_eV": -0.7}, "As 4s": {"electrons_per_atom": 1.7, "centre_eV": -11.02, "lower_mark_eV": -13.1, "upper_mark_eV": -6.6}, "As 4p": {"electrons_per_atom": 4.0, "centre_eV": -3.22, "lower_mark_eV": -6.3, "upper_mark_eV": -0.9}}, "states_at_the_fermi_level_per_eV_per_atom": 0.4, "mean_states_per_eV_per_atom_in_ranges_from_the_fermi_level": {"−1.5 to 0 eV": 0.76, "−0.3 to 0 eV": 0.5, "0 to 0.3 eV": 0.41, "0 to 1.5 eV": 0.54}, "shares_at_the_fermi_level_percent": {"Co 3d": 48, "As 4p": 28, "Ba 5d": 17, "As 4s": 1, "the rest": 6}, "states_at_the_fermi_level_per_eV_per_atom_of_its_element": {"Ba 5d": 0.26, "Co 3d": 0.76, "As 4s": 0.008, "As 4p": 0.23}}, "ground_state": {"method": "r²SCAN", "program": "our DFT code", "energy_above_hull_meV_per_atom": 71, "magnetic_order": "antiferromagnetic"}, "notes_on_the_results": {"notes": ["Within 1.5 eV of the Fermi level the density of states, per eV and atom and averaged over about 0.1 eV, is highest (1.27) at −0.85 eV. It stays above half of that from −2.18 to −0.68 eV, which reaches beyond those 1.5 eV. Within 1.5 eV of the Fermi level it is lowest (0.31) at the upper end of that range.", "The remaining notes are on the crystal's structure and ground state.", "Against the structure on which the magnetic orders were first compared, the lowest one's relaxation shifts atoms by up to 0.04 Å."]}, "run_times": {"this_property": ["Our DFT code, r²SCAN single point with density of states, 2 runs (16 atoms, 7×7×7 k-mesh, 12×12×12 k-mesh for the density of states, spin-polarised): 15 to 17 min each on 16 vCPUs (Intel Xeon).", "Of these, the runs added for the analysis of the shells (methods run: r²SCAN) used 4.4 vCPU-hours.", "Of these, the runs added for the analysis of the Fermi level (methods run: r²SCAN) used 4.0 vCPU-hours.", "A calculation may also rest on runs that weren't added for it."]}}